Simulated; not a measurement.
{"formula": "CaAg4In2Ga", "space_group": "R-3m", "property": "Bader charges", "method": {"name": "r²SCAN, with Bader's analysis of the density", "program": "our DFT code", "known_error": "In our tests on over 100 crystals, our DFT code's and VASP's mean charges of an element differed by 0.01 e in the median, and by about 0.3 e at most, in perchlorates, where our DFT code's match a calculation with all the electrons."}, "notes": ["Sites are numbered by element in the order of the structure's list, and are given only where an element's atoms differ by 0.05 e or more.", "A Bader charge is not an oxidation state: in a salt it's usually smaller, and in an alloy it also counts how the atoms share the space.", "Our own script averages the atoms' charges, and gives any maximum of the density on a bond between two like atoms of a non-metal or metalloid to those atoms.", "Electrons between the atoms, as in an electride, count as an atom's unless the density has a maximum there."], "values": {"mean_charges_e": {"Ca": 1.39, "Ag": -0.45, "In": 0.1, "Ga": 0.21}, "charges_of_unlike_sites_e": {"Ag1": -0.22, "Ag2": -0.68}, "mean_basin_volumes_Å3": {"Ca": 14.6, "Ag": 22.4, "In": 23.5, "Ga": 16.4}}, "structure": {"cell": {"a": 4.703, "c": 26.25}, "sites": [["Ca", "3a", 0, 0, 0], ["Ag", "6c", 0, 0, 0.1355], ["Ag", "6c", 0, 0, 0.3987], ["In", "6c", 0, 0, 0.2543], ["Ga", "3b", 0, 0, 0.5]], "relaxed_in": "r²SCAN", "starting_structure": "a calculated one from the Alexandria database"}, "ground_state": {"method": "r²SCAN", "program": "our DFT code", "energy_above_hull_meV_per_atom": 136, "magnetic_order": "none"}, "run_times": {"this_property": ["Our DFT code, r²SCAN single point with Bader charges (8 atoms, 578 k-points): 33 s on 4 vCPUs (Intel Xeon)."]}}